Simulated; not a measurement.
{"film": "amorphous In–Ga–Zn oxide (In:Ga:Zn = 5:1:6)", "defect": "an oxygen vacancy", "series": "Oxygen vacancies in amorphous In–Ga–Zn oxide (In:Ga:Zn = 5:1:6), from site to site", "method": "Plane-wave PAW DFT in our DFT code, at the one k-point (¼, ¼, ¼) and at the film's own fixed lattice. r²SCAN found the structures, with the middle of a smooth cutoff at 330 eV in the searches and then at 540 eV. HSE06, DD-PBE0 and HISS are single points at those structures, at 510 eV. DD-PBE0 has 1/ε∞ = 0.256 of exact exchange, by the film's calculated ε∞, and HISS is a double range-separated hybrid. An even number of electrons was relaxed without spin, and then tested for a lower magnetic state in r²SCAN, but in the hybrids only at saddles with a narrow gap. \"HSE06, relaxed\" is no single point, but has each structure converged again in HSE06. At each charge DFT relaxed starting structures about the site, and for a full shell that stayed there a learned potential proposed more. The lowest form at the site was taken, which needn't be the lowest in the cell. Where hops were searched, it then settled, step by step, into any lower minimum that it reaches with its electrons kept, either over less than 0.2 eV or, if that minimum is no hop away, by a way no higher than its lowest hop. Values are for the settled form unless they say otherwise. A vacancy lies at that O site of the perfect film which is left over when all O are matched to those by the least movement, so it can move while trapped electrons stay on some of the same metals. An ionised one often settles at another site, and its main level then includes that move. Annealing, which wasn't done, would let an ionised one find lower sites and the glass close up further about it, and so raise its levels. A formation energy has the Fermi level at the conduction edge, counts O from ½O₂ and H from ½H₂ at rest, and has Kumagai and Oba's correction for a charge's images. A level (q/q′) is the Fermi level at which those charges tie. Levels are counted from the same method's conduction edge in the perfect cell, with its atoms at rest, so a negative one is in the gap and a positive one in the band. That edge is at Γ, from a 2×2×2 mesh. Electrons that spread over more than a quarter of the atoms are the band's, and give no value. Atoms' shares and charges, lengths and harmonic wavenumbers are r²SCAN's. A free energy adds the ideal gas and three modes for each atom that comes or goes, and no other change in the film's vibrations or edges. To see whether the glass itself had relaxed, each full shell's form was undone, with any missing O put back in the best of up to 25 holes. A form one hop away wasn't, and may include such a gain. It's the end of one of the lowest few hops, and others may end lower. In, Ga and Zn count as bonded to O within 2.65, 2.35 and 2.5 Å, and to H within 2.45, 2.2 and 2.25. A bond to O is broken or made if it passes that by 0.15 Å on both sides. Coordinates are in Å from the O, the vacant site, the H or the middle of two H.", "film's_making": "The film is modelled by 7 cubic, periodic and stoichiometric cells of 162 atoms, with no surface and no hydrogen of their own. A learned potential cooled each from a melt, at 10 K/ps from 1,900 to 700 K, at no pressure. 1 more of this film's cells was dropped for beginning to crystallise. r²SCAN relaxed the cells to zero pressure, though a cube keeps a shear stress of about 1 GPa, and aged them: it put a vacancy (neutral, and +2) or a proton at each O, or a hydride beside each metal atom, relaxed, undid that and relaxed again, and kept any form that was over 0.04 eV lower with no O–O or metal–metal bond. A wider search can still find lower ones. A sputtered or ALD film isn't made so, and its structure may differ.", "known_errors": "At 34 sites r²SCAN's search was repeated with twice the effort and another seed. Of their 60 forms, 49 kept their energy within 0.05 eV. Seven came out lower, by up to 0.4 eV (about 30% of r²SCAN's gap), and four higher, by up to 0.75. Forms in five compositions were relaxed again in cells eight times as large, in r²SCAN at the lower cutoff and with no new search. Some bare vacancies then gave their electrons to the band, and fell by 0.4 to 1.5 eV (30% of r²SCAN's gap or more), so the small cell can hold forms that a film wouldn't. They were all three neutral ones whose filled level lay within 0.3 eV of the conduction edge, three of 13 from there to 0.7, and seven of nine at +1 within 0.6, but none of 13 deeper forms. With electrons kept at the defect, 39 levels moved by 0.05 eV (root mean square; 4% of that gap), and 81 formation energies by 0.06, but 20 others, in which more than five atoms move over 0.5 Å, by 0.18 (15%). At the same structures, 16 r²SCAN levels differed in VASP by 0.04 eV, and 40 formation energies by 0.07 (root mean squares; 3 and 5% of the gap). From each method's conduction edge, 29 levels lay on average 0.57 eV higher in r²SCAN than in the RPA with G₀W₀'s edge, and 0.40 higher in HSE06 (19 and 14% of G₀W₀'s gap). DD-PBE0's and HISS's differed from the RPA's by 2 and 5% of it (root mean squares), though their gaps are 17% wider. Where the ionised vacancy barely stays at its site, how far it settles depends on the search. ", "lab_check": "We found no measured thermodynamic level or formation energy of this defect in an amorphous film, so those and their trends with composition are unchecked. In crystalline ZnO, each method makes the vacancy deep, with no stable +1 charge, as is observed. Its filled level's depth there was 32% (1.0 eV) less than its absorption peak's energy in HSE06, which misses our bar of 0.8 eV, and 9 to 11% less in DD-PBE0 and HISS. With no bar set, 53 neutral vacancies' filled levels in amorphous InGaZnO₄ were compared with the mean optical depths of states in two sorts of transistor, which were put down to vacancies only by comparison with DFT. On average HSE06's were 17 and 31% too shallow, DD-PBE0's 36 and 13% too deep, and HISS's within 15%. HSE06's gap of amorphous InGaZnO₄ is 21% under measured ones, and DD-PBE0's and HISS's are 8 to 9% over.", "cell": {"atoms": "In30 Ga6 Zn36 O90", "side_Å": 12.75, "film's_density_g/cm³": 6.14}, "site": "cell 4, site 100 (In2GaZn), an O that was chosen at random, apart from its cell's others", "that_O_in_the_perfect_film": {"its_metals_(and_how_many_O_each_has)": "Ga at 1.84 Å (4 O), Zn at 1.99 Å (5 O), In at 2.13 Å (5 O), In at 2.47 Å (6 O)", "Bader_charge_e": -1.31, "electron's_potential_energy_over_the_mean_at_O_eV": -0.32, "atoms_within_3.5_Å_xyz": "O 0.00 0.00 0.00; Ga -1.44 0.00 1.15; Zn 0.03 -1.03 -1.70; In 1.87 0.37 0.94; In -0.31 2.38 -0.57; O -1.64 1.87 1.17; O 1.67 2.20 0.10; O -2.56 -1.23 0.39; O 2.33 -1.68 0.81; O -1.68 1.83 -1.96; O -1.81 -1.14 -2.50; O 1.35 -0.17 3.03; O 0.44 0.47 -3.27; O -1.56 -0.31 2.93; O 1.83 -1.65 -2.27; O -0.38 -3.20 -1.26"}, "cell's_gap_eV": {"r²SCAN": 1.13, "HSE06": 2.22, "DD-PBE0": 2.97, "HISS": 3.11, "HSE06, relaxed": 2.28}, "calculated_static_permittivity_in_the_correction": 13.6, "charges": [{"charge": "+2", "starting_structures": "29, of which 7 went to another place or bonding", "has_settled_at_another_O_site": {"its_metals_(and_how_many_O_each_has)": "Zn at 1.90 Å (4 O), Zn at 2.11 Å (5 O), In at 2.11 Å (5 O), In at 2.21 Å (6 O)", "Bader_charge_e": -1.3, "electron's_potential_energy_over_the_mean_at_O_eV": 0.06}, "from_the_chosen_site_Å": 4.99, "film's_change": {"furthest_move": "O by 3.02 Å", "move_over_0.5_Å": "4 O and 2 Zn", "bonds_broken": "3 In–O, 1 Ga–O and 4 Zn–O", "bonds_made": "4 In–O, 1 Ga–O and 3 Zn–O"}, "atoms_within_3.5_Å_xyz": "O -0.40 -1.70 0.36; Zn 0.94 -0.80 1.45; In -0.19 -1.45 -1.68; In 0.62 2.07 -0.88; O 0.18 0.66 -2.40; Zn -2.47 0.72 -0.05; O -1.53 2.17 -0.86; O -2.21 -0.59 -1.65; O 1.11 2.36 1.13; O 2.75 -0.56 0.80; O 1.94 -1.37 -1.80; Ga 3.02 -0.17 -0.97; O 0.55 0.10 3.13; O -2.66 0.14 1.83; O 2.83 1.68 -0.94", "formation_energy_eV": {"r²SCAN": 2.83, "HSE06": 3.05, "DD-PBE0": 3.72, "HISS": 4.11, "HSE06, relaxed": 3.1}, "of_which_the_images'_correction_in_r²SCAN_eV": 0.35, "a_lower_form_one_hop_away": {"hop": "the vacancy moves", "barrier_in_r²SCAN_eV": 0.97, "formation_energy_eV": {"r²SCAN": 2.44, "HSE06": 2.58, "DD-PBE0": 3.25, "HISS": 3.54, "HSE06, relaxed": 2.64}}, "formation_energy_at_the_chosen_site,_before_it_settles_eV": {"r²SCAN": 3.5, "HSE06": 3.67, "DD-PBE0": 4.35, "HISS": 4.75}}, {"charge": "+1", "starting_structures": "3, of which 2 gave electrons to the conduction band", "trapped_electrons": {"of_the_highest_filled_level": "Ga with 3 O has 24% (and gains 0.47 e), In with 4 O has 12% (and gains 0.25 e)", "closest_of_those_metals": "Ga–In at 3.02 Å, against 3.34 in the perfect film"}, "film's_change": {"furthest_move": "O by 0.49 Å"}, "trapped_electrons'_Kohn–Sham_level_eV": {"r²SCAN": -0.72, "HSE06": -1.36, "DD-PBE0": -2.07, "HISS": -2.01, "HSE06, relaxed": -1.32}, "formation_energy_eV": {"r²SCAN": 4.12, "HSE06": 4.2, "DD-PBE0": 4.56, "HISS": 5.0, "HSE06, relaxed": 4.23}, "of_which_the_images'_correction_in_r²SCAN_eV": 0.11}, {"charge": "0", "starting_structures": "32, of which 7 gave electrons to the conduction band", "trapped_electrons": {"of_the_highest_filled_level": "Ga with 3 O has 21% (and gains 0.70 e), In with 4 O has 13% (and gains 0.44 e)", "closest_of_those_metals": "Ga–In at 2.70 Å, against 3.34 in the perfect film"}, "film's_change": {"furthest_move": "O by 0.37 Å"}, "atoms_within_3.5_Å_xyz": "Ga -1.15 0.01 1.16; In 1.53 0.24 0.97; Zn 0.05 -1.14 -1.96; O 1.54 1.97 -0.15; In -0.38 2.56 -0.61; O -2.43 -1.09 0.34; O -1.58 1.89 1.14; O 2.23 -1.76 0.81; O -1.71 1.74 -1.90; O -1.79 -1.16 -2.56; O -1.56 -0.28 2.95; O 0.44 0.45 -3.30; O 1.89 -1.64 -2.28; O -0.36 -3.18 -1.27; O 1.35 -0.27 3.19", "trapped_electrons'_Kohn–Sham_level_eV": {"r²SCAN": -0.56, "HSE06": -1.18, "DD-PBE0": -1.88, "HISS": -1.74, "HSE06, relaxed": -1.25}, "formation_energy_eV": {"r²SCAN": 3.86, "HSE06": 3.64, "DD-PBE0": 3.66, "HISS": 4.06, "HSE06, relaxed": 3.63}, "a_lower_form_one_hop_away": {"hop": "the vacancy moves", "barrier_in_r²SCAN_eV": 0.87, "formation_energy_eV": {"r²SCAN": 3.0, "HSE06": 2.77, "DD-PBE0": 2.8, "HISS": 3.19, "HSE06, relaxed": 2.76}}}], "level_(+2/0)_from_the_conduction_edge_eV": {"r²SCAN": 0.51, "HSE06": 0.29, "DD-PBE0": -0.03, "HISS": -0.02, "HSE06, relaxed": 0.26}, "that_level_with_the_lower_forms_one_hop_away_eV": {"r²SCAN": 0.28, "HSE06": 0.09, "DD-PBE0": -0.23, "HISS": -0.17, "HSE06, relaxed": 0.06}, "stable_charge_at_the_conduction_edge,_before_any_hop": {"r²SCAN": "+2", "HSE06": "+2", "DD-PBE0": "0", "HISS": "0", "HSE06, relaxed": "+2"}, "those_methods_agree_on_it": false, "levels_with_every_charge_at_the_chosen_site_eV": {"(+2/0)": {"r²SCAN": 0.18, "HSE06": -0.02, "DD-PBE0": -0.34, "HISS": -0.34}, "(+2/+1)": {"r²SCAN": 0.62, "HSE06": 0.53, "DD-PBE0": 0.21, "HISS": 0.26}, "(+1/0)": {"r²SCAN": -0.27, "HSE06": -0.56, "DD-PBE0": -0.9, "HISS": -0.94, "HSE06, relaxed": -0.6}}, "correlation_energy_U_there,_the_second_electron's_level_less_the_first's_eV": {"r²SCAN": -0.88, "HSE06": -1.09, "DD-PBE0": -1.1, "HISS": -1.2}, "notes": ["At charge +1, the program warns of unconfirmed_state in r²SCAN, HSE06, DD-PBE0, HISS and relaxed HSE06."], "note_on_the_runs": "A run of rough relaxations has up to four, with the time of all and the steps of the longest.", "run_times": ["rough r²SCAN relaxations of a search, in our DFT code, 42 runs (161 to 162 atoms): 61 to 530 s each on 8 vCPUs (AMD EPYC, Intel Xeon).", "relaxations with a learned potential, and not DFT, 2 runs (161 atoms): 6 to 8 s each on one shared H100.", "r²SCAN relaxation and single point, in our DFT code, 4 runs (161 atoms): 151 to 576 s each on 8 vCPUs (AMD EPYC).", "single points in HSE06, DD-PBE0, HISS, with the search for lower states, in our DFT code, 4 runs (161 atoms): 862 to 5,792 s each on 16 vCPUs (Intel Xeon).", "HSE06 relaxation and single point, in our DFT code, 4 runs (161 atoms): 683 to 3,104 s each on 16 vCPUs (Intel Xeon).", "the molecule O₂ in each method, in our DFT code (2 atoms): 66 s on one H200.", "r²SCAN force constants by finite differences, in our DFT code (162 atoms): 183 s on 8 vCPUs (AMD EPYC).", "rough r²SCAN relaxations of a search, in our DFT code (162 atoms): 12 s on one H200.", "r²SCAN relaxation and single point, in our DFT code (162 atoms): 12 s on one H200.", "single points in HSE06, DD-PBE0, HISS, with the search for lower states, in our DFT code (162 atoms): 39 s on one H200.", "HSE06 relaxation and single point, in our DFT code (162 atoms): 19 s on one H200.", "single points in r²SCAN, HSE06, DD-PBE0, HISS, with the search for lower states, in our DFT code (162 atoms): 144 s on one H200.", "single points in HSE06, with the search for lower states, in our DFT code (162 atoms): 42 s on one H200."]}